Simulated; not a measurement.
{"formula": "Ag5Zn2Al4", "space_group": "C2/m", "property": "plasma frequency and Fermi velocity", "method": {"name": "r²SCAN", "program": "The DFT code and BoltzTraP2 26.3.1", "known_error": "In our tests on 28 metals, its plasma frequencies missed the measured ones by 13% in the median and were mostly too high, most of all in the magnets Fe and FeSn, at 1.7 and 2.6 times the measured."}, "notes": ["BoltzTraP2 interpolated the bands from 6995 irreducible k-points. The sums over the Fermi surface are at 300 K, without spin–orbit coupling. The plasma frequency is Drude's, unscreened. All electrons are taken to have one mean free path λ, which isn't calculated. Correlations that make electrons heavier are left out."], "structure": {"cell": {"a": 18.57, "b": 2.998, "c": 6.551, "beta": 94.18}, "sites": [["Ag", "2a", 0, 0, 0], ["Ag", "4i", 0.3175, 0, 0.5192], ["Ag", "4i", 0.3658, 0, 0.9714], ["Zn", "4i", 0.0832, 0, 0.6768], ["Al", "4i", 0.2279, 0, 0.8251], ["Al", "4i", 0.4568, 0, 0.6662]], "relaxed_in": "r²SCAN", "starting_structure": "a calculated one from the Alexandria database"}, "values": {"plasma_frequency_eV": 5.95, "rms_fermi_velocity_1e5_m_per_s": 9.26, "resistivity_times_mean_free_path_1e-16_ohm_m2": 13.8, "lowest_plasma_frequency_eV": 5.33, "highest_plasma_frequency_eV": 6.34, "resistivity_times_mean_free_path_along_best_axis_1e-16_ohm_m2": 12.6, "resistivity_times_mean_free_path_along_worst_axis_1e-16_ohm_m2": 16.8}, "ground_state": {"method": "r²SCAN", "program": "dft", "energy_above_hull_meV_per_atom": 36, "magnetic_order": "none"}, "notes_on_the_results": {"notes": ["The plasma frequency is 6.34 eV at 8° from c, 6.13 along b and 5.33 at 8° from the normal to the bc plane, with a root mean square of 5.95. On their own k-mesh, these sums have 0.26 states per eV and atom at the Fermi level.", "The resistivity times λ is 12.6 × 10⁻¹⁶ Ω m² at 5° from c, 12.7 along b and 16.8 at 5° from the normal to the bc plane, with a harmonic mean of 13.8."]}, "run_times": {"this_property": ["r²SCAN single point with band energies, 17 runs (11 atoms, 270 k-points): from 9 s (bands at 138 k-points) to 26 s (bands at 999 k-points) on 16 vCPUs (AMD EPYC), summing to 5.7 min.", "BoltzTraP2, band interpolation and Boltzmann transport, 4 runs (11 atoms, 6 bands): from 12 s (334 irreducible k-points) to 46 s (2,507 irreducible k-points) on 4 vCPUs (AMD EPYC), summing to 84 s.", "BoltzTraP2, band interpolation and Boltzmann transport (11 atoms, 6 bands, 6,995 irreducible k-points): 2.4 min on 32 vCPUs (AMD EPYC).", "Together these used 2.9 vCPU-hours."]}}